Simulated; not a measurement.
{"formula": "AgGaSe2", "space_group": "I-42d", "property": "the elastic constants, and the bulk, shear and Young's moduli", "method": {"name": "small strains, starting from the crystal as relaxed in PBEsol", "program": "our DFT code", "run_in": "PBEsol", "as_run": ["Our DFT code strained the relaxed crystal, in PBEsol."], "in_general": "The cell is strained slightly along each independent direction, its atoms are relaxed, and the elastic constants are read from the stresses, in the ground state's own method and magnetic order. The moduli are Hill's means for a dense polycrystal at 0 K. They say how a perfect crystal gives at first, and nothing of when it yields or breaks. Our DFT code, VASP or ABINIT gives the forces and stresses, and our own scripts fit the constants to them. Outside our DFT code they also relax the atoms, and they correct VASP's stress for its cutoff."}, "notes": ["Our DFT code strained the relaxed crystal, in PBEsol."], "values": {"bulk_modulus_in_GPa": 60, "shear_modulus_in_GPa": 19, "Young's_modulus_in_GPa": 50}, "structure": {"cell": {"a": 5.919, "c": 11.093}, "sites": [["Ag", "4a", 0, 0, 0], ["Ga", "4b", 0, 0, 0.5], ["Se", "8d", 0.2753, 0.25, 0.125]], "relaxed_in": "PBEsol", "starting_structure": "a measured one from the Crystallography Open Database"}, "notes_on_the_results": {"notes": ["Elastic constants in GPa (atoms relaxed under strains of about 1%, x along a and y in the plane of a and b): C₁₁ = 79.1, C₁₂ = 53.5, C₁₃ = 52.0, C₃₃ = 70.8, C₄₄ = 23.1, C₆₆ = 29.0.", "A polycrystal, by Hill's mean: bulk modulus 60.3 GPa, shear modulus 18.5 GPa, Young's modulus 50.4 GPa, Poisson's ratio 0.36."]}, "run_times": {"this_calculation": ["Our DFT code, PBEsol relaxation in a fixed cell for the elastic constants, 5 runs (8 atoms, 12×12×12 k-mesh): from 15 s (2 steps) to 3.3 min (7 steps) on 16 vCPUs, summing to 8.7 min.", "Our DFT code, PBEsol single point for the elastic constants (8 atoms, 12×12×12 k-mesh): 60 s on 4 vCPUs (Intel Xeon).", "Together these used 2.4 vCPU-hours."]}}